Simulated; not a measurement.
{"formula": "Zr3Al", "space_group": "Pm-3n", "property": "plasma frequency and Fermi velocity", "method": {"name": "r²SCAN", "program": "The DFT code and BoltzTraP2 26.3.1", "known_error": "In our tests on 28 metals, its plasma frequencies missed the measured ones by 13% in the median and were mostly too high, most of all in the magnets Fe and FeSn, at 1.7 and 2.6 times the measured."}, "notes": ["BoltzTraP2 interpolated the bands from 330 irreducible k-points. The sums over the Fermi surface are at 300 K, without spin–orbit coupling. The plasma frequency is Drude's, unscreened. All electrons are taken to have one mean free path λ, which isn't calculated. Correlations that make electrons heavier are left out.", "These are the figures of the magnetic order that is given, and can change much with that order."], "caution": "The crystal's structure or ground state is in some doubt; see the notes after the results.", "values": {"plasma_frequency_eV": 3.49, "rms_fermi_velocity_1e5_m_per_s": 3.37, "resistivity_times_mean_free_path_1e-16_ohm_m2": 15.3, "spin_polarisation_of_current_percent": 14}, "structure": {"cell": {"a": 5.543}, "sites": [["Zr", "6c", 0.25, 0, 0.5], ["Al", "2a", 0, 0, 0]], "relaxed_in": "r²SCAN", "starting_structure": "a calculated one from the Alexandria database"}, "ground_state": {"method": "r²SCAN", "program": "dft", "energy_above_hull_meV_per_atom": 53, "magnetic_order": "ferromagnetic", "kind_of_order_is_decided_in_this_method": false}, "notes_on_the_results": {"notes": ["The mean plasma frequency is 2.64 eV for the majority spin and 2.29 eV for the minority spin, which add in squares. In these sums the two spins have 0.64 and 0.24 states per eV and atom, with root-mean-square velocities of 2.98 and 4.22 × 10⁵ m/s. With one relaxation time, the current's spin polarisation is 14%, in favour of the majority spin.", "The remaining notes are on the crystal's structure and ground state.", "The crystal lies 53 meV per atom above another structure of this formula, one from the Materials Project in space group Pm-3m.", "The magnetic order is undecided, since the lowest states are too close to rank with confidence. DFT often gives a metal weak moments that the real one lacks, so this one's may not be real."]}, "run_times": {"this_property": ["r²SCAN single point with band energies (8 atoms, 500 k-points, bands at 28 k-points, spin-polarised): 23 s on 4 vCPUs (Intel Xeon).", "r²SCAN single point with band energies, 8 runs (8 atoms, 500 k-points, spin-polarised): from 9 s (bands at 60 k-points) to 44 s (bands at 320 k-points) on 16 vCPUs (Intel Xeon), summing to 3.1 min.", "BoltzTraP2, band interpolation and Boltzmann transport, 4 runs (8 atoms): from 4 s (17 bands, 28 irreducible k-points) to 9 s (18 bands, 330 irreducible k-points) on 4 vCPUs (Intel Xeon), summing to 25 s.", "Together these used 53 vCPU-minutes."]}}